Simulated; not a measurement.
{"formula": "HfTiRh", "space_group": "P4/mmm", "property": "relaxed structure and formation energy", "method": {"name": "r²SCAN", "program": "dft", "known_error": "On alloys and other crystals with few anions or none in our tests, it missed measured formation enthalpies by 0.05 eV per atom and volumes by 1.5% on average. Its competing phases and elements may have used any of our builds. Put on one zero, their energies agreed within 0.13 meV per atom in nine of ten, but about one magnetic run in fifty ended in another state."}, "notes": ["A learned potential took the relaxation's first steps, and DFT finished it. No distortion of lower symmetry was looked for, except any that an order of spins or orbitals brings, so the crystal may be unstable against one.", "The values with spin–orbit coupling rest on a further run, with no atom moved. All the others leave it out.", "The hull is built from a list of measured and predicted phases of these elements, in the same method. Most of those were relaxed by a learned potential and then loosely by DFT, which in a few left the potential's cell as it was.", "In our tests the cohesive energies of 22 transition metals missed by 0.4 eV per atom on average, and a compound carries its elements' errors in proportion.", "The states at the Fermi level are averaged over about 0.1 eV.", "A label such as Rh1 counts that element's sites, in the structure's order.", "The formation energy is relative to hcp Hf, ω-Ti (lower in r²SCAN than its usual form) and fcc Rh.", "Our list of phases has no other structure of this formula, so none was compared."], "values": {"formation_energy_eV_per_atom": -0.623, "energy_above_hull_meV_per_atom": 31, "cohesive_energy_eV_per_atom": 6.12, "band_gap_eV": 0.0, "states_at_fermi_level_per_eV_per_atom": 0.59, "unenhanced_sommerfeld_coefficient_mJ_per_K2_per_mol_of_atoms": 1.39, "density_g_per_cm3": 10.77, "volume_Å3_per_atom": 16.92, "magnetic_order": "none", "formation_energy_with_spin_orbit_eV_per_atom": -0.628, "band_gap_with_spin_orbit_eV": 0.0, "states_at_fermi_level_with_spin_orbit_per_eV_per_atom": 0.6, "dimensions_of_bonding": 3, "is_polar": false, "nearest_neighbours_Å": {"Ti–Rh": 2.71, "Hf–Rh": 2.8}, "neighbours": {"Hf": "5 Rh (4 at 2.80 and 1 at 3.42 Å), 4 Ti at 2.91 Å and 5 Hf (4 at 3.15 and 1 at 3.39 Å)", "Ti": "4 Rh at 2.71 Å, 4 Hf at 2.91 Å and 5 Ti (1 at 3.09 and 4 at 3.15 Å)", "Rh1": "8 Ti at 2.71 Å, 4 Rh at 3.15 Å and 2 Hf at 3.42 Å", "Rh2": "8 Hf at 2.80 Å and 4 Rh at 3.15 Å"}, "lowest_mixture_of_other_formulas": [{"formula": "Ti2Rh", "space_group": "I4/mmm", "share_of_atoms": 0.5, "formation_energy_eV_per_atom": -0.667, "structure_is_from": "the Materials Project"}, {"formula": "Hf2Rh", "space_group": "I4/mmm", "share_of_atoms": 0.5, "formation_energy_eV_per_atom": -0.641, "structure_is_by_analogy": true}], "energy_above_that_mixture_meV_per_atom": 31}, "structure": {"cell": {"a": 3.15, "c": 10.231}, "sites": [["Hf", "2g", 0, 0, 0.3344], ["Ti", "2h", 0.5, 0.5, 0.151], ["Rh", "1a", 0, 0, 0], ["Rh", "1d", 0.5, 0.5, 0.5]], "relaxed_in": "r²SCAN", "before_relaxation": {"source": "a calculated one from the Open Quantum Materials Database", "space_group": "P4/mmm", "cell": {"a": 3.166, "c": 10.169}, "sites": [["Hf", "2g", 0, 0, 0.3338], ["Ti", "2h", 0.5, 0.5, 0.1512], ["Rh", "1a", 0, 0, 0], ["Rh", "1d", 0.5, 0.5, 0.5]]}}, "notes_on_the_results": {"notes": ["No lower state came from starting with parallel or opposed spins."]}, "run_times": {"relaxation_and_ground_state": ["The learned potential PET-MAD, first guess at the structure, which DFT may not use (6 atoms): 9 s on 4 vCPUs (AMD EPYC).", "r²SCAN single point, 11 runs: from 4 s (6 atoms, 324 k-points, light settings) to 99 s (12 atoms, 192 k-points, spin-polarised, light settings) on 4 vCPUs, summing to 3.8 min.", "r²SCAN relaxation (6 atoms, 392 k-points, 5 steps): 9 s on 4 vCPUs (AMD EPYC).", "r²SCAN relaxation (6 atoms, 864 k-points, 4 steps): 11 s on 16 vCPUs (Intel Xeon).", "r²SCAN single point with band energies (6 atoms, 486 k-points, bands at 207 k-points): 13 s on 4 vCPUs (AMD EPYC).", "r²SCAN single point with density of states (6 atoms, 243 k-points, 1,944-point k-mesh for the density of states): 24 s on 4 vCPUs (Intel Xeon).", "r²SCAN+SOC single point with density of states (6 atoms, 243 k-points, 1,944-point k-mesh for the density of states): 15 s on 16 vCPUs (AMD EPYC).", "Together these used 26 vCPU-minutes."]}}